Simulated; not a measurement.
{"formula": "RbCuUS4", "space_group": "P-1", "property": "band gap", "method": {"name": "HSE06, without phonons or spin–orbit coupling", "program": "dft", "known_error": "We have no test on such magnets, and in our tests on four magnetic dioxides of actinides HSE06 missed the measured gap by 0.3 eV on average."}, "notes": ["The least direct gap is taken within one spin.", "Spin–orbit coupling, which is left out, splits a partly filled f shell, and may change this gap markedly.", "Coordinates of k are in the reciprocal axes of the conventional cell.", "The remaining notes are on the crystal's structure and ground state.", "A partly filled 5f shell has several states in r²SCAN, and a calculation can end in one that is up to 0.1 eV per atom above the lowest, with another gap and another ranking of the magnetic orders. An order of the 5f electrons can distort a crystal far more here than it really does: in our tests it strained a cubic one by 3.5%.", "The ground state's moments on uranium are the spins alone, without the orbital moments that spin–orbit coupling brings. The real moments on uranium, and their order, may be quite different, or they may vanish.", "r²SCAN puts the filled 5f levels of uranium too high and the empty ones too low, so the real gap may be much wider than r²SCAN's.", "r²SCAN can choose the wrong magnetic order, or give one to a crystal that really has none."], "caution": "The crystal's structure or ground state is in some doubt; see the notes after the results.", "values": {"band_gap_eV": 1.44, "gap_type": "between opposite spins", "valence_top_at": "zone-boundary point k = (0.5, 0.5, 0)", "conduction_bottom_at": "zone-boundary point k = (0.5, 0, 0.5)", "least_direct_gap_eV": 1.5, "least_direct_gap_at": "zone-boundary point k = (0.5, 0.5, 0.5)", "band_gap_with_spin_orbit_eV": null}, "structure": {"cell": {"a": 6.696, "b": 9.184, "c": 11.836, "alpha": 89.83, "beta": 83.75, "gamma": 70.53}, "sites": [["Rb", "2i", 0.2299, 0.0557, 0.1313], ["Rb", "2i", 0.2543, 0.0408, 0.612], ["Cu", "2i", 0.1977, 0.3605, 0.3702], ["Cu", "2i", 0.3044, 0.3167, 0.8846], ["U", "2i", 0.188, 0.5774, 0.125], ["U", "2i", 0.2957, 0.534, 0.6607], ["S", "2i", 0.0042, 0.4011, 0.6618], ["S", "2i", 0.0075, 0.7864, 0.6185], ["S", "2i", 0.0957, 0.5711, 0.8858], ["S", "2i", 0.1024, 0.162, 0.882], ["S", "2i", 0.4145, 0.7089, 0.2462], ["S", "2i", 0.4591, 0.3336, 0.4764], ["S", "2i", 0.4767, 0.3106, 0.2104], ["S", "2i", 0.4791, 0.6977, 0.9737]], "relaxed_in": "r²SCAN", "starting_structure": "a calculated one from the Alexandria database"}, "ground_state": {"method": "r²SCAN", "program": "dft", "energy_above_hull_meV_per_atom": 45, "band_gap_eV": 0.61, "band_gap_with_spin_orbit_eV": 0.45, "magnetic_order": "ferrimagnetic", "kind_of_order_is_decided_in_this_method": false}, "notes_on_the_results": {"notes": ["The valence top is in the spin of the positive moments, and the conduction bottom in the other.", "HSE06 with spin–orbit coupling isn't set up here for magnets. The change that the coupling makes in r²SCAN would leave a gap of 1.28 eV, but what it does to this partly filled shell there needn't hold in HSE06.", "The remaining notes are on the crystal's structure and ground state.", "The crystal's relaxation began in space group P2_1/m with 14 atoms in the primitive cell, and didn't keep that symmetry.", "Its opposed U moments are equal, as in an antiferromagnet, and it counts as ferrimagnetic only because no symmetry relates their sites.", "Against the structure on which the magnetic orders were first compared, the lowest one's relaxation strains the crystal by up to 6.1% and shifts atoms by up to 0.55 Å.", "Relaxed from the crystal's structure, a start with parallel spins ends as low or lower, so the magnetic order is in doubt.", "The ground state's band edges weren't searched for again with spin–orbit coupling, so its gap with that may be too wide."]}, "run_times": {"this_property": ["HSE06 single point with band energies, 2 runs (28 atoms, 12 k-points, bands at 12 k-points, spin-polarised): 41 to 44 min each on 32 vCPUs (Intel Xeon).", "PBEsol+U single point, with its SCF unconverged (28 atoms, 6 k-points, spin-polarised): 5.2 min on 4 vCPUs (Intel Xeon).", "PBEsol+U single point, 2 runs (28 atoms, 6 k-points, spin-polarised): 96 s to 18 min each on 4 vCPUs (Intel Xeon).", "PBEsol+U search for the lowest filling of the orbitals (28 atoms, 6 k-points, spin-polarised, light settings): 13 min on 4 vCPUs (Intel Xeon).", "Together these used 48 vCPU-hours."]}}